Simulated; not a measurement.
{"formula": "NaNiCo3O8", "space_group": "C2/m", "property": "Bader charges", "method": {"name": "r²SCAN+U (U = 2.4 eV on Ni and 2.3 eV on Co), with Bader's analysis of the density", "program": "our DFT code", "known_error": "In our tests on over 100 crystals, our DFT code's and VASP's mean charges of an element differed by 0.01 e in the median, and by about 0.3 e at most, in perchlorates, where our DFT code's match a calculation with all the electrons."}, "notes": ["Sites are numbered by element in the order of the structure's list, and are given only where an element's atoms differ by 0.05 e or more.", "A Bader charge is not an oxidation state: in a salt it's usually smaller, and in an alloy it also counts how the atoms share the space.", "Our own script averages the atoms' charges, and gives any maximum of the density on a bond between two like atoms of a non-metal or metalloid to those atoms.", "The remaining notes are on the crystal's structure and ground state.", "In our tests on oxides, the gap in r²SCAN with a U missed measured ones by 0.5 eV on average, and was about as often too wide as too narrow.", "r²SCAN+U can choose the wrong magnetic order, or give one to a crystal that really has none."], "structure": {"cell": {"a": 9.675, "b": 5.59, "c": 6.435, "beta": 119.07}, "sites": [["Na", "2a", 0, 0, 0], ["Ni", "2c", 0, 0, 0.5], ["Co", "2d", 0, 0.5, 0.5], ["Co", "4f", 0.25, 0.25, 0.5], ["O", "4i", 0.2202, 0, 0.6689], ["O", "4i", 0.2758, 0, 0.3306], ["O", "8j", 0.0293, 0.2454, 0.3296]], "relaxed_in": "r²SCAN+U (U = 2.4 eV on Ni and 2.3 eV on Co)", "starting_structure": "a calculated one, made by putting other elements into a structure from the Materials Project or the Crystallography Open Database and relaxing it with the learned potential PET-OMat"}, "values": {"mean_charges_e": {"Na": 0.91, "Ni": 1.53, "Co": 1.63, "O": -0.91}, "charges_of_unlike_sites_e": {"Co1": 1.54, "Co2": 1.67, "O1": -0.86, "O2": -0.95, "O3": -0.93}, "mean_basin_volumes_Å3": {"Na": 9.4, "Ni": 6.7, "Co": 6.9, "O": 13.3}}, "ground_state": {"method": "r²SCAN+U", "program": "our DFT code", "energy_above_hull_meV_per_atom": 51, "magnetic_order": "antiferromagnetic"}, "notes_on_the_results": {"notes": ["The basins leave out 6% of the cell, where the density is under 0.001 electrons per bohr³."]}, "run_times": {"this_property": ["Our DFT code, r²SCAN+U single point with Bader charges (13 atoms, 240 k-points, spin-polarised): 66 s on 16 vCPUs (Intel Xeon)."]}}